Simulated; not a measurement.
{"formula": "KCeCoSe3", "space_group": "Cmcm", "property": "magnetic ground state among collinear orders", "method": {"name": "r²SCAN+rVV10", "program": "dft", "known_error": "On compounds of Ce, Yb and the actinides in our tests, it told rightly whether a magnet has a net moment or is an antiferromagnet in 29 of 41, and gave moments to 30 of 43 that have no magnetic order. Its competing phases and elements may have used any of our builds. Put on one zero, their energies agreed within 0.13 meV per atom in nine of ten, but about one magnetic run in fifty ended in another state."}, "notes": ["The moments are spins alone, and a site's is that within a sphere whose radius is about 0.4 of its atom's shortest bond.", "A label such as Se1 counts that element's sites, in the structure's order.", "r²SCAN leaves the 4f electron of trivalent Ce at the Fermi level, which can make an insulator a metal. A partly filled 4f shell has several states in r²SCAN, and a calculation can end in one that is up to 0.1 eV per atom above the lowest.", "Plain r²SCAN's moments in the antiferromagnetic metals that we tested were about right where the measured ones are large, but 1 to 2 μB too high where those are about 2 μB or less. Plain r²SCAN also gives moments, small or large, to many metals that have no magnetic order.", "Without a U, r²SCAN+rVV10 can turn an insulating sulfide or selenide with moments into a metal, as r²SCAN did GaV₄S₈ in our tests, though most such metals had no gap in HSE06 either.", "The moment on Ce is the spin alone, without the orbital moment, which opposes the spin and is usually larger.", "r²SCAN puts the magnetic metals Cr, Fe and Co too low in energy beside many of their compounds, so this crystal's energy above the hull may be too high."], "caution": "Some of these results are doubtful; see the notes after them.", "values": {"magnetic_order": "antiferromagnetic", "kind_of_order_is_decided_in_this_method": false, "net_moment_μB_per_formula_unit": 0.0, "site_moments_μB": {"Ce": [0.73, -0.73], "Co": [2.27, -2.27], "Se1": [0.07, -0.07], "Se2": [0.07, -0.07]}, "list_of_orders": [{"order": "the ground state's order (spins opposed in none of the Co–Co pairs at 4.17 Å, none at 5.59 Å, all at 7.46 Å, all of the Ce–Co pairs at 3.49 Å and none at 7.23 Å)", "energy_meV_per_magnetic_atom": -0.9}, {"order": "Ce opposed to Co (spins opposed in none of the Co–Co pairs at 4.17 Å, none at 5.59 Å, none at 7.46 Å, all of the Ce–Co pairs at 3.49 Å and all at 7.23 Å)", "energy_meV_per_magnetic_atom": 0}, {"order": "spins opposed in all of the Co–Co pairs at 4.17 Å, none at 5.59 Å, half at 7.46 Å, half of the Ce–Co pairs at 3.49 Å and half at 7.23 Å", "energy_meV_per_magnetic_atom": 12.7}]}, "structure": {"cell": {"a": 4.172, "b": 14.315, "c": 11.015}, "sites": [["K", "4c", 0, 0.257, 0.25], ["Ce", "4a", 0, 0, 0], ["Co", "4c", 0, 0.5333, 0.25], ["Se", "4c", 0, 0.9339, 0.25], ["Se", "8f", 0, 0.3691, 0.5724]], "relaxed_in": "r²SCAN+rVV10", "starting_structure": "a calculated one from the Alexandria database"}, "ground_state": {"method": "r²SCAN+rVV10", "program": "dft", "energy_above_hull_meV_per_atom": 36}, "notes_on_the_results": {"notes": ["By their coarse meshes of k-points, the list's energies can be several meV off.", "The magnetic order is undecided, since the lowest states are too close to rank with confidence. One of them has a net moment of 2.0 μB per formula unit, and the values are for another. Co spins are parallel out to 6.98 Å, and opposed in all of the Co–Co pairs at 7.46 Å and in none at 8.34 Å. Ce spins are parallel out to 6.91 Å, and opposed in all of the Ce–Ce pairs at 7.46 Å and in none at 8.34 Å. The spins form alternating (012) layers, 2.6 Å apart.", "This is the lowest state found from 12 collinear starts. The list's distances and energies, per Ce or Co atom, are from rougher runs with fewer k-points, on the structure relaxed from parallel spins. With the full k-points, and relaxed only where that promised a gain, this state lies 0.9 meV per Ce or Co atom below the state that parallel spins led to. Relaxing this order promised next to no gain, so its structure is the one to which the parallel start relaxed. Some spins of a parallel start turned over by themselves, so there is no relaxed parallel state to compare with. The list leaves out further states, from +22 up."]}}